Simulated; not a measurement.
{"formula": "SnGe3Te4", "space_group": "R3m", "property": "band gap", "method": {"name": "HSE06, without phonons or spin–orbit coupling, but for the values that name the coupling", "program": "dft"}, "notes": ["The change that spin–orbit coupling makes to the gap is from HSE06 made self-consistent with it.", "Coordinates of k are in the reciprocal axes of the conventional cell.", "The remaining notes are on the crystal's structure and ground state.", "The ground state's two gaps alone don't show whether spin–orbit coupling has inverted the bands."], "caution": "Some of these results are doubtful; see the notes after them.", "structure": {"cell": {"a": 8.494, "c": 11.069}, "sites": [["Sn", "3a", 0, 0, 0], ["Ge", "9b", 0.1666, 0.8334, 0.315], ["Te", "3a", 0, 0, 0.5189], ["Te", "9b", 0.1694, 0.8306, 0.8517]], "relaxed_in": "r²SCAN+rVV10", "starting_structure": "an ordered model of a disordered alloy, made by putting other elements into a structure from the Materials Project or the Crystallography Open Database and relaxing it with the learned potential PET-OMat"}, "values": {"band_gap_eV": 0.22, "gap_type": "direct", "valence_top_at": "zone-boundary point k = (0, 0, 1.5)", "conduction_bottom_at": "zone-boundary point k = (0, 0, 1.5)", "least_direct_gap_eV": 0.22, "band_gap_with_spin_orbit_eV": 0.18, "least_direct_gap_with_spin_orbit_eV": 0.18}, "ground_state": {"method": "r²SCAN+rVV10", "program": "dft", "energy_above_hull_meV_per_atom": 38, "band_gap_eV": 0.1, "band_gap_with_spin_orbit_eV": 0.09, "magnetic_order": "none"}, "notes_on_the_results": {"notes": ["In so narrow a gap the coupling may have inverted the bands, which this calculation doesn't check."], "on_the_method": {"known_error": "In our tests on 27 semiconductors to which it gave under 1 eV, HSE06 missed the measured gap by 0.2 eV on average."}}, "run_times": {"this_property": ["HSE06 single point with band energies, 3 runs (8 atoms, 80 k-points, bands at 3 k-points): 27 to 38 s each on 16 vCPUs (AMD EPYC), summing to 97 s.", "HSE06+SOC single point with band energies, 3 runs (8 atoms, 80 k-points): from 2.7 min to 3.5 min (both of those: bands at 3 k-points) on 32 vCPUs (AMD EPYC), summing to 9.0 min.", "Together these used 5.2 vCPU-hours."]}}